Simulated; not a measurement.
{"film": "amorphous In–Ga–Zn oxide (In:Ga:Zn = 2:1:1)", "defect": "a proton", "series": "Protons in whole cells of amorphous In–Ga–Zn oxides, from film to film", "method": "Plane-wave PAW DFT in our DFT code, at the one k-point (¼, ¼, ¼) and at the film's own fixed lattice. r²SCAN found the structures, with the middle of a smooth cutoff at 330 eV in the searches and then at 540 eV. HSE06, DD-PBE0 and HISS are single points at those structures, at 510 eV. DD-PBE0 has 1/ε∞ = 0.267 of exact exchange, by the film's calculated ε∞, and HISS is a double range-separated hybrid. An even number of electrons was relaxed without spin, and then tested for a lower magnetic state in r²SCAN, but not in the hybrids. \"HSE06, relaxed\" has each structure converged again in HSE06. The search alone was at the k-point (½, ½, ½). A site is named by the metals about its O in the perfect film. The proton was relaxed from three starts on every O, and from more on the lower ones, with no anneal of the film. The hydride was relaxed in holes throughout the cell, and again about the lowest. A minimum or a hop wasn't kept if its atoms that move over 0.5 Å are 20 or more, and form a chain across the cell, and so join their own images. A glass can relax for good when it's disturbed. So at low or limiting minima the defect was undone and the film relaxed, and any gain of over 0.05 eV was added back there, and at each minimum that is nearer to that film than to the first. That test can miss a gain, so a low site may still owe some of its depth to one. It can also find a gain that a form hadn't taken, which puts that form too high. At −1, H was also searched throughout the cell as a hydroxyl beside two electrons that metals trap, mostly by drawing two metals together as the O between them made way. That search was at (¼, ¼, ¼), and passed over any form whose undoing left the glass itself lower. Each such form has its own correction for images. It had no hops, so how fast it arises is unknown. The table's energies are r²SCAN single points at 540 eV on the search's structures. An O's lowest minimum may also be one that the search for hops came upon, and the low sites were searched hardest. The cell's lowest were relaxed again at 540 eV. A linear fit of ours, of the hybrids' energies to interatomic distances, then picked any further minima of charge +1 that a hybrid might put under the lowest, and up to three of those were converged too. One was passed over if it lay in another relaxed film, or if its own or a neighbour's undoing showed a gain in r²SCAN, or by that fit one of over half its depth in a hybrid. No value is the fit's. A formation energy has the Fermi level at the same method's conduction edge, with the atoms at rest, counts O from ½O₂ and H from ½H₂, and has Kumagai and Oba's correction for a charge's images, as the mean over the cell's converged structures at that charge. The level is the Fermi level at which the lowest forms that were found at the two charges tie, wherever they lie in the cell. It's counted from that edge, so one in the gap is negative. Lengths, charges and harmonic wavenumbers are r²SCAN's. In, Ga and Zn count as bonded to O within 2.65, 2.35 and 2.5 Å, and to H within 2.45, 2.2 and 2.25. A bond to O is broken or made if it passes that by 0.15 Å on both sides.", "film's_making": "The film is modelled by 8 cubic, periodic and stoichiometric cells of 171 atoms, with no surface and no hydrogen of their own. A learned potential cooled each from a melt, at 10 K/ps from 1,900 to 700 K, at no pressure. r²SCAN relaxed the cells to zero pressure, though a cube keeps a shear stress of about 1 GPa, and aged them: it put a vacancy (neutral, and +2) or a proton at each O, or a hydride beside each metal atom, relaxed, undid that and relaxed again, and kept any form that was over 0.04 eV lower with no O–O or metal–metal bond. A wider search can still find lower ones. A sputtered or ALD film isn't made so, and its structure may differ.", "known_errors": "In six cells of different compositions, r²SCAN's search for the proton went on with more starts at every O and about 70% more hops, which lowered the lowest site in one, by 0.06 eV. An anneal by a learned potential, of 32 ps at up to 900 K, then led to a deeper site in two, by 0.12 and 0.18 eV (9 and 15% of the long-range barrier), or in all six, by up to 0.5, if changes that span the cell count. None of those cells was of lowered density. Some of a site's depth in a hybrid may be a gain of the film's that r²SCAN lacks. The remaining tests were of defects at single sites in such films. Forms in five compositions were relaxed again in cells eight times as large, in r²SCAN at the lower cutoff and with no new search. Some bare vacancies then gave their electrons to the band, and fell by 0.4 to 1.5 eV (30% of r²SCAN's gap or more), so the small cell can hold forms that a film wouldn't. They were all three neutral ones whose filled level lay within 0.3 eV of the conduction edge, three of 13 from there to 0.7, and seven of nine at +1 within 0.6, but none of 13 deeper forms. With electrons kept at the defect, 39 levels moved by 0.05 eV (root mean square; 4% of that gap), and 81 formation energies by 0.06, but 20 others, in which more than five atoms move over 0.5 Å, by 0.18 (15%). At the same structures, 16 r²SCAN levels differed in VASP by 0.04 eV, and 40 formation energies by 0.07 (root mean squares; 3 and 5% of the gap). From each method's conduction edge, 29 levels lay on average 0.57 eV higher in r²SCAN than in the RPA with G₀W₀'s edge, and 0.40 higher in HSE06 (19 and 14% of G₀W₀'s gap). DD-PBE0's and HISS's differed from the RPA's by 2 and 5% of it (root mean squares), though their gaps are 17% wider. Those tests were made before the hydroxyl was searched at −1. With about twice the starts its energy stayed within 0.05 eV at 17 of 24 sites, fell at six, by up to 0.3 eV (about 25% of r²SCAN's gap), and rose at one, by 0.4. A site then also starts from the whole cell's other minima, which lowered about one in eight, by a median of 0.3 eV and up to 1.2. Others may be missed by as much. In cells eight times as large, 20 forms with two electrons trapped beside one H were relaxed again too. Five of the nine whose filled level lay over r²SCAN's conduction edge or within 0.3 eV of it gave them to the band, but none of 11 deeper ones. With their electrons kept, their levels moved by 0.05 eV (root mean square; 3% of r²SCAN's gap). With the hydroxyl, 13 r²SCAN levels differed in VASP by 0.02 eV (2% of the gap), and 11 lay on average 0.57 eV over the RPA's, HSE06's 0.36 over, DD-PBE0's 0.04 under and HISS's 0.06 over (19, 12, 1 and 2% of G₀W₀'s gap). The correction for images puts its whole charge at the H, which by a model of two point charges lowers its level by about 0.02 eV.", "lab_check": "We found no measured thermodynamic level or formation energy of this defect in an amorphous film, so those and their trends with composition are unchecked. r²SCAN and HSE06 make H a shallow donor in crystalline ZnO, In₂O₃ and β-Ga₂O₃, as H or muonium is observed to be, while DD-PBE0 and HISS put its (+1/−1) level 0.3 eV under β-Ga₂O₃'s conduction edge. In dense amorphous InGaZnO₄ each method makes the lowest H⁺ stabler than the lowest H⁻ up to the conduction edge, in all eight cells, and in HSE06 no neutral atom was stable at any of 58 sites, as measured carriers and muons imply. A hydroxyl beside two trapped electrons, which was searched after that check, is stabler than the cell's lowest H⁺ at the edge in one of them in DD-PBE0 and HISS, and in none in r²SCAN or HSE06. With no bar set, H⁻'s filled level there (at the 50 or so sites where it stood out from the valence band) was on average 27% shallower in HSE06 than a measured state that grows with H but may be OH's, and 3 to 6% deeper in HISS and DD-PBE0. Five of hydrogen's harmonic wavenumbers in crystalline ZnO and In₂O₃ were 5.3% from measured ones in r²SCAN (root mean square, with the stretches' anharmonicity taken out), which just misses our bar of 5%. HSE06's gap of amorphous InGaZnO₄ is 21% under measured ones, and DD-PBE0's and HISS's are 8 to 9% over.", "cell": {"name": "cell 1", "atoms": "In36 Ga18 Zn18 O99", "side_Å": 13.07, "film's_density_g/cm³": 6.1, "defects_per_cm³": "4e+20"}, "table_in_r²SCAN": {"columns": "the O and its metals; and at its lowest minimum, H's distances to that O and to the next in Å, the furthest move of an atom of the film in Å, and the energy. Energies are in eV, over the table's lowest.", "rows": ["72 In3 0.987 1.89 0.6 0.17", "73 In3Ga 0.987 1.95 0.4 0.81", "74 In2Zn2 0.991 1.85 0.7 0.61", "75 In2Ga 0.970 2.49 0.4 0.73", "76 In3 0.989 1.98 1.1 0.44", "77 InGaZn2 1.035 1.55 1.0 0.82", "78 In3 1.017 1.55 0.3 0.81", "79 In2GaZn 1.049 1.49 0.9 0.38", "80 InGaZn 1.027 1.67 0.7 0.62", "81 InGa2 1.015 1.64 0.5 0.76", "83 In2Zn 0.971 2.29 0.3 0.63", "84 In2GaZn 0.965 2.25 0.9 1.20", "85 In3Ga 0.975 2.16 1.4 0.38", "86 In2Ga 0.967 2.57 0.3 0.58", "87 In2Zn2 0.984 1.88 0.4 0.62", "88 In2Ga 1.030 1.58 0.5 0.91", "89 InGaZn 0.981 2.10 0.7 1.02", "90 InGaZn 0.981 1.95 1.2 0.76", "91 In2Zn 0.992 1.73 1.3 0.24", "92 In2Ga 1.022 1.53 0.5 0.45", "93 In3Ga 0.981 1.91 1.4 0.59", "94 In2GaZn 0.996 1.79 0.8 1.10", "95 In2GaZn 0.978 2.16 0.5 0.80", "96 In2Zn2 0.985 1.95 1.4 0.99", "97 In2Ga 0.972 2.19 0.5 0.68", "98 In2Ga2 1.010 1.67 0.5 1.43", "99 InGa2Zn 0.978 1.98 0.8 0.66", "100 InGa2 1.014 1.53 0.7 1.10", "101 In2GaZn 0.971 2.29 0.4 0.51", "102 In3 0.994 1.82 0.3 0.20", "103 InGaZn 1.017 1.56 0.2 0.63", "104 In2Zn 0.980 1.75 0.8 0.84", "105 In2GaZn 0.981 1.75 1.1 0.40", "106 In4 0.975 2.14 0.6 1.14", "107 In3Ga 0.981 1.93 0.7 1.22", "108 In2GaZn 0.990 1.87 0.6 1.17", "109 In2Zn2 1.001 1.70 1.7 0.76", "110 In2Ga 0.989 1.89 0.7 0.55", "111 In2Zn2 0.985 2.03 0.7 0.65", "112 InGaZn 1.005 1.74 0.5 0.59", "113 In3 0.996 1.84 0.5 0.56", "114 In2Ga 0.971 2.41 0.4 0.56", "115 In2Ga2 0.995 1.64 0.5 0.89", "116 In3Zn 0.974 1.97 0.3 0.75", "117 In2Ga 0.978 2.07 0.2 0.25", "118 InGaZn 0.990 1.96 0.3 0.55", "119 In2Ga 0.994 1.62 1.2 0.61", "120 In3Zn 0.966 2.33 0.5 1.03", "121 InGaZn 1.006 1.68 0.4 0.13", "122 In2Ga 1.048 1.46 0.3 0.69", "123 In2Zn 0.980 2.06 0.6 0.39", "124 InGaZn 1.012 1.65 0.5 0.74", "125 InGaZn 0.977 2.21 0.3 0.23", "126 InGa2 0.988 1.83 0.2 0.87", "127 In2Ga 1.010 1.58 0.4 0.89", "128 InGaZn 1.009 1.51 0.4 0.16", "129 InGaZn2 0.994 1.80 0.3 1.06", "130 InGaZn 0.970 2.50 1.2 0.56", "131 In2Ga 0.995 1.78 1.2 0.64", "132 InGaZn 0.973 2.55 0.3 0.90", "133 InGaZn2 0.981 1.88 1.2 0.44", "134 InGa2 0.983 2.28 0.4 1.28", "135 In2GaZn 1.018 1.56 0.4 0.95", "136 InGaZn 1.012 1.65 0.4 0.21", "137 GaZn2 1.006 1.61 0.9 0.65", "138 In2Ga 0.983 2.20 0.4 0.97", "139 In2GaZn 1.005 1.66 0.8 0.72", "140 In2GaZn 1.049 1.50 1.6 0.94", "141 In2GaZn 1.008 1.64 0.6 1.41", "142 In2Zn2 0.990 1.89 0.9 0.67", "143 Ga2Zn 0.968 2.53 1.0 0.64", "144 In3Zn 0.979 2.10 0.5 1.49", "145 In2GaZn 0.973 2.11 0.8 1.34", "146 In3 0.985 1.75 0.5 0.87", "147 In4 1.001 1.65 0.3 0.00", "148 In2GaZn 0.982 1.92 0.4 0.82", "149 Ga2Zn2 0.974 2.04 0.5 1.17", "150 In2Ga 0.981 1.89 0.4 0.11", "151 In2GaZn 0.985 1.71 0.7 0.61", "152 In3Zn 0.993 1.68 0.3 1.14", "153 In2Zn2 1.023 1.56 0.5 1.02", "154 InGaZn 1.063 1.42 0.6 0.53", "155 In3Ga 0.979 2.29 1.0 0.79", "156 In2Ga 1.002 1.68 0.4 0.75", "157 InGaZn2 1.042 1.52 1.2 0.53", "158 In3Ga 0.987 1.78 1.1 0.56", "159 In2Zn 0.963 2.41 0.3 0.67", "160 In2GaZn 0.975 2.06 0.6 0.97", "161 In2GaZn 0.972 2.42 0.5 1.71", "162 In3 0.970 2.38 0.2 0.45", "163 In4 0.971 2.32 0.8 1.04", "164 In2Ga2 0.993 1.77 1.2 0.66", "165 In3Zn 1.035 1.48 0.8 1.28", "166 InZn3 0.977 2.08 0.9 0.42", "167 In3Zn 0.976 2.36 0.6 1.67", "168 Ga2Zn 0.970 2.18 0.2 0.44", "169 InGaZn 0.972 2.09 0.5 0.55", "170 In2Zn 1.021 1.61 0.4 0.26"], "mean_eV": 0.74, "standard_deviation_eV": 0.35, "mean_by_metals_eV": {"In3": "0.50 at 7 sites", "In2Zn": "0.51 at 6 sites", "InGaZn": "0.55 at 15 sites", "In2Ga": "0.62 at 15 sites", "InGaZn2": "0.71 at 4 sites", "In3Ga": "0.73 at 6 sites", "In4": "0.73 at 3 sites", "In2Zn2": "0.76 at 7 sites", "In2GaZn": "0.94 at 16 sites", "In2Ga2": "1.00 at 3 sites", "InGa2": "1.00 at 4 sites", "In3Zn": "1.23 at 6 sites"}}, "O_on_which_no_minimum_was_kept": {"In2Ga": 1}, "cell's_gap_eV": {"r²SCAN": 1.39, "HSE06": 2.46, "DD-PBE0": 3.31, "HISS": 3.38, "HSE06, relaxed": 2.52}, "lowest_at_charge_+1": [{"site": "O 147 (In4)", "its_metals_in_the_perfect_film_(and_how_many_O_each_has)": "In at 2.08 Å (6 O), In at 2.10 Å (5 O), In at 2.19 Å (6 O), In at 2.47 Å (5 O)", "hydrogen_is": "a hydroxyl", "hydrogen": [{"nearest_O_Å": 1.001, "next_O_Å": 1.65, "between_those_O_Å": 2.61, "nearest_O's_metals": "In at 2.10 Å (6 O), In at 2.17 Å (5 O), In at 2.48 Å (6 O)", "Bader_charge_e": 0.63}], "H's_wavenumbers_cm⁻¹": [2989, 1148, 968], "film's_change": {"furthest_move": "In by 0.34 Å", "bonds_broken": "1 In–O"}, "atoms_within_3.5_Å_xyz": "H 0.00 0.00 0.00; O 0.18 -0.71 -0.68; O -0.75 1.27 0.76; In -2.02 1.09 -0.90; In 1.56 -2.18 -0.11; O -1.94 -1.42 1.20; In 0.75 -0.01 -2.66; O -0.51 1.58 -2.28; Zn 0.38 2.84 0.63; Ga -1.90 0.72 2.13; In -1.72 -2.30 -0.77; O -2.17 -0.65 -2.05; O 1.26 -1.84 2.10; O 2.14 2.31 -0.09; Zn -0.65 -2.06 2.50; O 3.28 -0.76 -0.12; O -0.75 -0.11 3.34; O -0.18 -3.45 0.10", "formation_energy_eV": {"r²SCAN": -1.24, "HSE06": -1.09, "DD-PBE0": -0.74, "HISS": -0.8, "HSE06, relaxed": -1.05}}, {"site": "O 150 (In2Ga)", "its_metals_in_the_perfect_film_(and_how_many_O_each_has)": "Ga at 1.87 Å (4 O), In at 2.08 Å (6 O), In at 2.23 Å (5 O)", "hydrogen_is": "a hydroxyl", "hydrogen": [{"nearest_O_Å": 0.981, "next_O_Å": 1.89, "between_those_O_Å": 2.86, "nearest_O's_metals": "Ga at 2.03 Å (5 O), In at 2.15 Å (6 O)", "Bader_charge_e": 0.59}], "H's_wavenumbers_cm⁻¹": [3413, 1043, 844], "film's_change": {"furthest_move": "In by 0.43 Å", "bonds_broken": "1 In–O", "bonds_made": "1 Ga–O"}, "atoms_within_3.5_Å_xyz": "H 0.00 0.00 0.00; O -0.68 -0.53 -0.47; O 1.40 0.94 0.84; Ga -2.19 0.70 -1.06; In -0.97 -2.28 0.75; Ga 2.71 0.08 -0.24; O -2.24 1.55 0.62; O -0.31 -1.05 2.65; Zn 0.23 2.63 1.13; O 2.15 -0.83 -1.71; In 0.71 0.06 -2.85; O -1.16 0.96 -2.58; In -1.98 0.43 2.37; In 1.26 0.30 2.88; O 0.99 -3.04 0.39; O -2.72 -1.25 1.45; O -0.26 1.87 2.85", "formation_energy_eV": {"r²SCAN": -1.13, "HSE06": -1.03, "DD-PBE0": -0.69, "HISS": -0.8, "HSE06, relaxed": -1.0}}], "lowest_H⁻_at_charge_−1,_from_154_starts": [{"hydrogen_is": "H on metal", "hydrogen": [{"nearest_O_Å": 2.458, "its_metals": "Zn at 1.63 Å (3 O), In at 1.83 Å (4 O)", "Bader_charge_e": -0.42}], "H's_wavenumbers_cm⁻¹": [1809, 1026, 366], "film's_change": {"furthest_move": "In by 0.86 Å", "move_over_0.5_Å": "1 In, 4 O and 2 Zn", "bonds_broken": "2 In–O and 1 Zn–O", "bonds_made": "2 In–O and 1 Zn–O"}, "atoms_within_3.5_Å_xyz": "H 0.00 0.00 0.00; Zn 1.15 -1.06 0.46; In -0.30 0.68 -1.67; O -1.96 1.37 -0.56; O 0.39 -1.65 2.11; O 2.71 -0.15 -0.08; O -0.49 -1.34 -2.52; O -1.68 0.49 2.33; O 1.31 -2.70 -0.59; Ga -1.37 -1.36 2.45; O 0.70 3.04 0.35; O 1.40 0.81 -2.87; Ga -0.24 -2.95 -1.53; In -3.21 0.50 0.82; In -1.35 3.22 0.11", "formation_energy_eV": {"r²SCAN": 0.95, "HSE06": 0.75, "DD-PBE0": 0.35, "HISS": 0.19, "HSE06, relaxed": 0.72}}, {"hydrogen_is": "H on metal", "hydrogen": [{"nearest_O_Å": 2.46, "its_metals": "Zn at 1.68 Å (4 O), In at 1.95 Å (5 O)", "Bader_charge_e": -0.46}], "H's_wavenumbers_cm⁻¹": [1473, 878, 787], "film's_change": {"furthest_move": "Zn by 0.51 Å", "move_over_0.5_Å": "1 Zn", "bonds_made": "1 In–O"}, "atoms_within_3.5_Å_xyz": "H 0.00 0.00 0.00; Zn -0.55 1.08 -1.17; In 0.58 -1.85 -0.17; O 2.37 -0.64 -0.10; O -2.50 0.71 -0.02; Ga -2.33 -0.90 1.00; O -1.61 -2.18 -0.16; O -1.25 -0.76 2.46; O 0.78 -1.60 -2.25; O -0.60 2.86 -0.40; In 2.31 0.89 1.62; O 0.82 1.38 -2.54; O 0.49 1.87 2.43; In 2.31 -0.13 -2.24; O -1.97 0.40 -2.72; Zn 0.51 -1.62 2.96; O 0.55 -3.00 1.64; Zn -0.87 0.95 3.24", "formation_energy_eV": {"r²SCAN": 1.06, "HSE06": 0.97, "DD-PBE0": 0.6, "HISS": 0.65, "HSE06, relaxed": 0.94}}], "level_(+1/−1)_with_H⁻_alone_at_−1,_from_the_conduction_edge_eV": {"r²SCAN": 1.09, "HSE06": 0.92, "DD-PBE0": 0.54, "HISS": 0.49, "HSE06, relaxed": 0.88}, "methods_agree_on_its_sign": true, "lowest_hydroxyls_beside_two_trapped_electrons_at_charge_−1,_from_397_starts": [{"hydrogen_is": "a hydroxyl", "hydrogen": [{"nearest_O_Å": 0.991, "next_O_Å": 1.62, "between_those_O_Å": 2.57, "nearest_O's_metals": "Zn at 2.09 Å (5 O), In at 2.22 Å (6 O), In at 2.27 Å (6 O)", "Bader_charge_e": 0.6}], "trapped_electrons": {"of_the_highest_filled_level": "Zn with 2 O has 23% (and gains 0.49 e), In with 3 O has 20% (and gains 0.65 e)", "closest_of_those_metals": "Zn–In at 2.55 Å, against 3.37 in the perfect film"}, "H's_wavenumbers_cm⁻¹": [3149, 1166, 926], "film's_change": {"furthest_move": "O by 2.59 Å", "move_over_0.5_Å": "3 O and 1 In", "bonds_broken": "2 In–O and 1 Zn–O", "bonds_made": "2 In–O and 1 Zn–O"}, "atoms_within_3.5_Å_xyz": "H 0.00 0.00 0.00; O 0.66 0.03 -0.74; O -0.92 -0.60 1.19; Ga -2.08 -1.05 -0.17; Zn -0.64 1.07 2.18; Zn -0.30 0.98 -2.33; O -2.14 0.54 -1.28; Zn 0.66 -1.75 1.80; In 0.99 -2.09 -1.31; In 2.65 0.60 0.21; O -1.26 -2.31 -1.30; O 2.34 -0.81 1.82; O -0.33 2.72 -1.47; O 0.80 -3.17 0.50; O 2.85 -0.95 -1.47", "formation_energy_eV": {"r²SCAN": 0.28, "HSE06": 0.06, "DD-PBE0": -0.31, "HISS": -0.21, "HSE06, relaxed": 0.02}, "notes": ["The film doesn't go back once this form is undone, but in r²SCAN stays 1.73 eV over where it began, which could hide a gain of its own."]}, {"hydrogen_is": "a hydroxyl", "hydrogen": [{"nearest_O_Å": 0.972, "next_O_Å": 2.44, "between_those_O_Å": 3.3, "nearest_O's_metals": "Zn at 2.08 Å (4 O), In at 2.15 Å (5 O)", "Bader_charge_e": 0.58}], "trapped_electrons": {"of_the_highest_filled_level": "In with 3 O has 24% (and gains 0.69 e), In with 5 O has 12% (and gains 0.38 e)", "closest_of_those_metals": "In–In at 2.82 Å, against 3.12 in the perfect film"}, "H's_wavenumbers_cm⁻¹": [3634, 929, 673], "film's_change": {"furthest_move": "O by 1.34 Å", "move_over_0.5_Å": "2 O", "bonds_broken": "3 In–O", "bonds_made": "1 In–O and 1 Zn–O"}, "atoms_within_3.5_Å_xyz": "H 0.00 0.00 0.00; O 0.69 0.69 0.07; O -0.59 -2.30 -0.52; Zn 2.31 -0.23 0.98; O -1.40 -0.74 2.00; In 0.94 1.49 -1.91; O 1.21 -0.78 -2.24; Ga 1.18 -2.27 -0.99; In -1.81 1.47 1.64; O -3.02 0.63 0.01; Ga -0.02 -0.48 3.20; O 2.66 -1.93 0.03; O 1.72 -0.78 2.74; In -1.45 -2.83 1.30", "formation_energy_eV": {"r²SCAN": 0.3, "HSE06": 0.09, "DD-PBE0": -0.26, "HISS": -0.08, "HSE06, relaxed": 0.05}}, {"hydrogen_is": "a hydroxyl", "hydrogen": [{"nearest_O_Å": 0.992, "next_O_Å": 1.77, "between_those_O_Å": 2.72, "nearest_O's_metals": "Zn at 1.92 Å (4 O), In at 2.28 Å (6 O), In at 2.33 Å (5 O)", "Bader_charge_e": 0.62}], "trapped_electrons": {"of_the_highest_filled_level": "In with 3 O has 25% (and gains 0.72 e), In with 5 O has 13% (and gains 0.33 e)", "closest_of_those_metals": "In–In at 2.98 Å, against 3.58 in the perfect film"}, "H's_wavenumbers_cm⁻¹": [3222, 1122, 960], "film's_change": {"furthest_move": "O by 1.22 Å", "move_over_0.5_Å": "1 O", "bonds_broken": "1 In–O"}, "atoms_within_3.5_Å_xyz": "H 0.00 0.00 0.00; O -0.81 -0.53 -0.19; O 1.35 0.68 0.92; Zn -2.33 0.64 -0.36; O 0.84 0.34 -2.29; O 1.33 -2.07 -0.32; Zn 0.09 0.47 2.43; In -0.02 -1.55 -2.07; In -0.87 -2.51 1.05; O -1.47 2.37 -0.75; O -0.04 -1.41 2.62; In 2.73 -0.95 0.79; Ga 1.93 2.40 0.96; O -1.47 1.59 2.43; In -0.11 2.31 -2.48", "formation_energy_eV": {"r²SCAN": 0.65, "HSE06": 0.41, "DD-PBE0": 0.03, "HISS": 0.05, "HSE06, relaxed": 0.39}}], "that_level_with_the_lower_of_H⁻_and_a_hydroxyl_beside_two_trapped_electrons_eV": {"r²SCAN": 0.76, "HSE06": 0.57, "DD-PBE0": 0.21, "HISS": 0.29, "HSE06, relaxed": 0.54}, "methods_agree_on_that_one's_sign": true, "notes": ["The defect was undone at 36 minima of charge +1, and the film gained under 0.05 eV at each."], "run_times": ["rough r²SCAN relaxations of a search, in our DFT code, 58 runs (171 to 172 atoms): 42 to 694 s each on 8 vCPUs (AMD EPYC).", "r²SCAN single points at the search's sites, with the search for lower states, in our DFT code, 5 runs (172 atoms): 18 to 101 s each on one H200.", "rough r²SCAN relaxations of a search, in our DFT code, 20 runs (172 atoms): 30 to 65 s each on one H200.", "r²SCAN relaxation and single point, in our DFT code, 10 runs (171 to 172 atoms): 13 to 20 s each on one H200.", "single points in HSE06, DD-PBE0, HISS, with the search for lower states, in our DFT code, 20 runs (171 to 172 atoms): 39 to 71 s each on one H200.", "HSE06 relaxation and single point, in our DFT code, 10 runs (171 to 172 atoms): 22 to 31 s each on one H200.", "single points in r²SCAN, HSE06, DD-PBE0, HISS, with the search for lower states, in our DFT code (171 atoms): 138 s on one H200.", "single points in HSE06, with the search for lower states, in our DFT code (171 atoms): 36 s on one H200.", "the whole cell's rough r²SCAN force constants, by finite differences, in our DFT code, 17 runs (172 atoms): 142 to 236 s each on one H200.", "r²SCAN saddle search and single point, in our DFT code, 10 runs (172 atoms): 14 to 20 s each on one H200.", "HSE06 saddle search and single point, in our DFT code, 10 runs (172 atoms): 28 to 44 s each on one H200.", "the molecule H₂ in each method, in our DFT code (2 atoms): 179 s on 8 vCPUs (AMD EPYC).", "r²SCAN saddle search and single point, in our DFT code, 4 runs (172 atoms): 322 to 379 s each on 8 vCPUs (Intel Xeon).", "single points in HSE06, DD-PBE0, HISS, with the search for lower states, in our DFT code, 7 runs (172 atoms): 40 to 60 s each on one H100.", "HSE06 saddle search and single point, in our DFT code, 4 runs (172 atoms): 28 to 38 s each on one H100.", "the whole cell's rough r²SCAN force constants, by finite differences, in our DFT code, 4 runs (172 atoms): 143 to 180 s each on one H100.", "r²SCAN force constants by finite differences, in our DFT code, 9 runs (172 atoms): 12 to 20 s each on one H200.", "rough r²SCAN relaxations of a search, in our DFT code, 105 runs (171 to 172 atoms): 126 to 3,893 s each on 4 vCPUs (AMD EPYC, Intel Xeon).", "r²SCAN relaxation and single point, in our DFT code, 4 runs (171 to 172 atoms): 164 to 558 s each on 8 vCPUs (AMD EPYC, Intel Xeon).", "HSE06 relaxation and single point, in our DFT code, 3 runs (172 atoms): 27 to 34 s each on one H100.", "r²SCAN force constants by finite differences, in our DFT code, 3 runs (172 atoms): 456 to 1,182 s each on 8 vCPUs (AMD EPYC, Intel Xeon)."]}